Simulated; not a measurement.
{"formula": "Cu3PSe4", "space_group": "Pmn2_1", "property": "relaxed structure and formation energy", "method": {"name": "r²SCAN", "program": "dft", "known_error": "On compounds other than oxides and halides in our tests, it missed measured formation enthalpies by 0.06 eV per atom and volumes by 1.6% on average. Its competing phases and elements may have used one too. Put on one zero, their energies agreed within 0.13 meV per atom in nine of ten, but about one magnetic run in fifty ended in another state."}, "notes": ["A learned potential took the relaxation's first steps, and DFT finished it. No distortion of lower symmetry was looked for, except any that an order of spins or orbitals brings, so the crystal may be unstable against one.", "The hull is built from a list of measured and predicted phases of these elements, in the same method. Most of those were relaxed by a learned potential and then loosely by DFT, which in a few left the potential's cell as it was.", "In our tests the cohesive energies of 22 transition metals missed by 0.4 eV per atom on average, and a compound carries its elements' errors in proportion.", "A label such as Cu1 counts that element's sites, in the structure's order.", "The formation energy is relative to fcc Cu, black P (measured enthalpies usually start from red P or else from white P, which lies higher) and trigonal Se.", "r²SCAN puts Cu's and Ag's filled d levels too high, so such a compound's gap is typically 0.6 to 1.1 eV too narrow, and can close."], "caution": "Some of these results are doubtful; see the notes after them.", "values": {"formation_energy_eV_per_atom": -0.206, "energy_above_hull_meV_per_atom": 0, "cohesive_energy_eV_per_atom": 3.35, "band_gap_eV": 0.34, "gap_is_direct": true, "least_direct_gap_eV": 0.34, "density_g_per_cm3": 5.47, "volume_Å3_per_atom": 20.4, "magnetic_order": "none", "dimensions_of_bonding": 3, "is_polar": true, "nearest_neighbours_Å": {"P–Se": 2.26, "Cu–Se": 2.38}, "neighbours": {"Cu1": "4 Se (2 at 2.40 and 2 at 2.44 Å) [CuSe₄ tetrahedron]", "Cu2": "4 Se (2 at 2.38, 1 at 2.39 and 1 at 2.41 Å) [CuSe₄ tetrahedron, angles 105 to 114°]", "P": "4 Se (1 at 2.26, 1 at 2.27 and 2 at 2.29 Å)", "Se1": "1 P at 2.26 Å and 3 Cu (2 at 2.39 and 1 at 2.40 Å)", "Se2": "1 P at 2.27 Å and 3 Cu (2 at 2.38 and 1 at 2.40 Å)", "Se3": "1 P at 2.29 Å and 3 Cu (1 at 2.38, 1 at 2.41 and 1 at 2.44 Å)"}, "shortest_distances_of_other_pairs_Å": {"Cu–Cu": 3.73}, "lowest_mixture_of_other_formulas": [{"formula": "Cu2PSe4", "space_group": "I-42m", "share_of_atoms": 0.438, "formation_energy_eV_per_atom": -0.176, "structure_is_from": "OQMD"}, {"formula": "CuSe", "space_group": "P-3m1", "share_of_atoms": 0.333, "formation_energy_eV_per_atom": -0.203, "structure_is_from": "our own calculations"}, {"formula": "Cu4P3Se4", "space_group": "P-1", "share_of_atoms": 0.229, "formation_energy_eV_per_atom": -0.189, "structure_is_from": "OQMD"}], "energy_above_that_mixture_meV_per_atom": -18}, "measured": ["Measured at an unlisted temperature: a = 7.685 Å, b = 6.656 Å and c = 6.377 Å (Jiegon Huaxue 21, 288, 2002; COD 1531879). The relaxed volume is 0.1% larger. In the measured cell, the relaxed fractional coordinates put every atom within 0.06 Å of its measured place.", "The measured optical gap is 1.4 eV, at room temperature, by diffuse reflectance, on a powder, taken here to be of the form with space group Pmn2_1 (Foster et al., arXiv:1209.5780, 2012).", "Measured: band gap 1.35 eV (optical band gap).", "Measured: band gap 1.4 eV (powder, 295 K, diffuse reflectance).", "Measured: volume 20.39 Å³/atom (diffraction).", "Measured: volume 20.45 Å³/atom (diffraction)."], "structure": {"cell": {"a": 7.675, "b": 6.668, "c": 6.377}, "sites": [["Cu", "2a", 0, 0.1539, 0], ["Cu", "4b", 0.2465, 0.3242, 0.4897], ["P", "2a", 0, 0.8275, 0.4989], ["Se", "2a", 0, 0.1453, 0.623], ["Se", "2a", 0, 0.8214, 0.1423], ["Se", "4b", 0.2427, 0.6639, 0.6168]], "relaxed_in": "r²SCAN", "before_relaxation": {"source": "a measured one from the Crystallography Open Database", "space_group": "Pmn2_1", "cell": {"a": 7.685, "b": 6.656, "c": 6.377}, "sites": [["Cu", "2a", 0, 0.1482, 0], ["Cu", "4b", 0.2443, 0.3199, 0.4855], ["P", "2a", 0, 0.8242, 0.4971], ["Se", "2a", 0, 0.1373, 0.6208], ["Se", "2a", 0, 0.8165, 0.1457], ["Se", "4b", 0.2384, 0.6642, 0.6114]]}}, "notes_on_the_results": {"notes": ["With a gap as narrow as this crystal's, r²SCAN can put the wrong valley lowest, as it does in Ge.", "Through its 4 Se, each Cu shares corners with 8 Cu (Cu–Se–Cu 103 to 112°) and 4 P. Through its 4 Se, P shares corners with 12 Cu.", "Another structure of this formula, one built by analogy with a form of Cu₃AsSe₄, in space group I-42m, lies 4 meV per atom above the crystal, which counts as a tie, and has nearly the same volume.", "The relaxed crystal is itself among the listed phases, one from the Materials Project, and the Materials Project or the COD lists a sample in its space group.", "No moments survive from a start with parallel spins.", "The band gap is direct, at Γ."]}, "run_times": {"relaxation_and_ground_state": ["r²SCAN single point, 5 runs (16 atoms): from 9 s (36 k-points, light settings) to 77 s (120 k-points) on 4 vCPUs (AMD EPYC), summing to 3.2 min.", "r²SCAN relaxation (16 atoms, 72 k-points, 5 steps): 11 s on 16 vCPUs (AMD EPYC).", "r²SCAN single point with band energies (16 atoms, 72 k-points, bands at 95 k-points): 16 s on 16 vCPUs (AMD EPYC).", "r²SCAN single point with band energies (16 atoms, 72 k-points, bands at 4 k-points): 16 s on 4 vCPUs (AMD EPYC).", "Together these used 21 vCPU-minutes."]}}